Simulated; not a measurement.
{"formula": "GdMnGe2O7", "space_group": "Cmme", "property": "Bader charges", "method": {"name": "r²SCAN+U (U = 1.7 eV on Mn), with Bader's analysis of the density", "program": "our DFT code", "known_error": "In our tests on over 100 crystals, our DFT code's and VASP's mean charges of an element differed by 0.01 e in the median, and by about 0.3 e at most, in perchlorates, where our DFT code's match a calculation with all the electrons."}, "notes": ["A Bader charge is not an oxidation state: in a salt it's usually smaller, and in an alloy it also counts how the atoms share the space.", "Our own script averages the atoms' charges, and gives any maximum of the density on a bond between two like atoms of a non-metal or metalloid to those atoms.", "The remaining notes are on the crystal's structure and ground state.", "In our tests on oxides, the gap in r²SCAN with a U missed measured ones by 0.5 eV on average, and was about as often too wide as too narrow.", "r²SCAN+U can choose the wrong magnetic order, or give one to a crystal that really has none."], "caution": "The crystal's structure or ground state is in some doubt; see the notes after the results.", "values": {"mean_charges_e": {"Gd": 2.24, "Mn": 1.87, "Ge": 2.48, "O": -1.3}, "mean_basin_volumes_Å3": {"Gd": 13.8, "Mn": 8.6, "Ge": 7.2, "O": 12.8}}, "structure": {"cell": {"a": 7.867, "b": 13.531, "c": 4.751}, "sites": [["Gd", "4a", 0.25, 0, 0], ["Mn", "4e", 0.25, 0.25, 0], ["Ge", "8m", 0, 0.137, 0.4802], ["O", "4g", 0, 0.25, 0.685], ["O", "8m", 0, 0.0468, 0.7391], ["O", "16o", 0.1726, 0.1459, 0.2421]], "relaxed_in": "r²SCAN+U (U = 1.7 eV on Mn)", "starting_structure": "a calculated one from the Materials Project"}, "ground_state": {"method": "r²SCAN+U", "program": "our DFT code", "energy_above_hull_meV_per_atom": 0, "magnetic_order": "antiferromagnetic", "kind_of_order_is_decided_in_this_method": false}, "notes_on_the_results": {"notes": ["The remaining notes are on the crystal's structure and ground state.", "The magnetic order is undecided, since the lowest states are too close to rank with confidence."]}, "run_times": {"this_property": ["Our DFT code, r²SCAN+U single point with Bader charges (22 atoms, 160 k-points, spin-polarised): 96 s on 16 vCPUs (AMD EPYC)."]}}